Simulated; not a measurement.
{"formula": "BaSrSnO4", "space_group": "Cmcm", "property": "Mössbauer parameters", "of": {"nucleus": "119Sn"}, "method": {"name": "r²SCAN", "program": "dft", "known_error": "In our tests its isomer shifts missed 27 measured ones by 0.12 mm/s on average, and its splittings were typically a quarter off, and too large for tin(II)."}, "notes": ["The parameters are for atoms at rest. Velocities are for the γ ray of 23.87 keV. The splitting has the sign of eQVzz, for the excited level's tabulated quadrupole moment Q of −132 mb (Stone, IAEA, INDC(NDS)-0833, 2021).", "The isomer shift is against CaSnO₃ or SnO₂, from the density at the nucleus by a straight line that is fitted to the measured shifts of 27 sites. How well it ranks similar crystals hasn't been tested.", "Spin–orbit coupling is left out, which can move the gradients at and beside Sn. In our tests it moved some heavy elements' by next to nothing, and Bi's in Bi₂Se₃ by over half.", "The remaining notes are on the crystal's structure and ground state.", "The gap in r²SCAN is typically 20 to 30% too narrow, by our tests."], "structure": {"cell": {"a": 5.811, "b": 12.981, "c": 5.814}, "sites": [["Ba", "4c", 0, 0.1009, 0.25], ["Sr", "4c", 0, 0.3935, 0.25], ["Sn", "4c", 0, 0.7478, 0.25], ["O", "4c", 0, 0.5872, 0.25], ["O", "4c", 0, 0.9057, 0.25], ["O", "8d", 0.25, 0.25, 0]], "relaxed_in": "r²SCAN", "starting_structure": "a calculated one from the Alexandria database"}, "values": {"sites": {"Sn": {"isomer_shift_mm_per_s": 0.14, "quadrupole_splitting_mm_per_s": 0.65, "Vzz_1e21_V_per_m2": -7.79, "asymmetry": 0.01, "Vzz_axis": "along b (towards a neighbouring O)"}}}, "ground_state": {"method": "r²SCAN", "program": "dft", "energy_above_hull_meV_per_atom": 18, "magnetic_order": "none"}, "notes_on_the_results": {"notes": ["By Löwdin's projections, Sn's valence shell holds 0.76 s and 1.53 p electrons, of which the p orbital along the axis of Vzz holds 0.52 electrons, and the two across it 0.50 each on average. These counts move charge from anions to cations, so they compare only between sites with like neighbours, and to about 0.03 electron. In our tests an imbalance of under 0.2 electron followed the gradient poorly. In a few test crystals an s electron was worth about +3.6 mm/s of shift, and a p electron −0.4."]}, "run_times": {"this_property": ["r²SCAN single point with electric field gradients (14 atoms, 200 k-points): 13 s on 4 vCPUs (AMD EPYC).", "r²SCAN single point (14 atoms, 200 k-points): 17 s on 4 vCPUs (AMD EPYC).", "Together these used 2.0 vCPU-minutes."]}}